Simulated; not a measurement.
{"formula": "YSi3", "space_group": "I4/mmm", "property": "a calculation that gave no result", "of": {"calculation": "a search for hops corrected by DFT", "settings": {"ion": "Si", "by": "interstitial", "directions": 1}}, "method": {"name": "a search for hops corrected by DFT, for the crystal as relaxed in r²SCAN", "program": "UPET 0.3.1, and the DFT code"}, "notes": ["The remaining notes are on the crystal's structure and ground state.", "A real form can lie above another if it is made at high pressure or temperature. DFT can also misrank two forms, as r²SCAN puts rutile above anatase, and hcp Co above bcc."], "caution": "The crystal's structure or ground state is in some doubt; see the notes after the results.", "structure": {"cell": {"a": 7.213, "c": 10.865}, "sites": [["Y", "4d", 0, 0.5, 0.25], ["Y", "4e", 0, 0, 0.1707], ["Si", "8i", 0.3287, 0, 0], ["Si", "16m", 0.187, 0.187, 0.3896]], "relaxed_in": "r²SCAN", "starting_structure": "a calculated one from the Materials Project"}, "ground_state": {"method": "r²SCAN", "program": "dft", "energy_above_hull_meV_per_atom": 161, "magnetic_order": "none"}, "notes_on_the_results": {"notes": ["No barrier is given for interstitial Si, since one candidate hop's saddle wasn't reached or wasn't sought, and the learned potential's rough energy halfway along it, 1.16 eV in this supercell, leaves open that this hop gives a lower path, once 0.05 eV is allowed for that energy's error. The search ran in the learned potential PET-MAD, in a supercell of 64 atoms that repeats every 10.2 Å, with the crystal's lattice held. The interstitial is neutral, since the crystal is a metal. As the potential relaxes it, without DFT, the interstitial can rest in several forms. Form A is at (0.00, 0.00, 0.48), with 8 Si at 2.44 to 2.51 Å and 1 Y at 3.21 Å. Form B, which is 1.61 eV higher, is a pair of Si atoms 2.21 Å apart that share one Si2 site. Energies are counted from the interstitial's lowest form, and the potential's values, with the same correction for the cell's size, are in brackets. Those values, all of the potential's other figures below and the lengths of the hops come from structures that the potential relaxed and DFT didn't. The interstitial's hop calculated in r²SCAN is one from form B to form B, in which 4 atoms move, but not in step, by 2.63, 1.56, 1.56 and 0.76 Å, with its saddle at 1.82 eV (1.79). The potential's own energies, on structures that it relaxed and DFT didn't, give 1.79 eV. Taken as they stand, DFT's give a path along c at 1.82 eV, which includes +0.11 eV for the cell's size, from structures that the potential relaxed and DFT didn't. That figure is at best an upper limit, and doesn't count as a value. As the potential relaxes it, form A has equivalent places 0.5 Å apart, which the search counts as one. No saddle was sought for the step between them, so if the path needs that step, the barrier may be higher. In the supercell the potential has 1.68 eV for the saddle that limits its own easiest path, and on the same structures, with no atom moved, a second potential, PET-OMat, has 1.74 eV.", "The remaining notes are on the crystal's structure and ground state.", "Another structure of this formula, one built by analogy with a form of YGe₃, in space group Cmcm, lies 19 meV per atom below the crystal."]}, "run_times": {"this_calculation": ["The learned potential PET-MAD, relaxations and nudged elastic bands for an interstitial's hops, then single points of the smaller cell in PET-OMat (65 atoms, at least 9 paths, minima and saddles relaxed again with 257 atoms): 25 min on 16 vCPUs (Intel Xeon).", "The learned potential PET-MAD, finite-difference Hessian to precondition DFT's steps, 2 runs (65 atoms): 59 to 61 s each on 4 vCPUs (AMD EPYC).", "r²SCAN single point, 4 runs (65 atoms, 54 k-points): 40 to 81 s each on 16 vCPUs, summing to 4.1 min.", "Together these used 7.9 vCPU-hours."]}}